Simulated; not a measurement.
{"formula": "MnS", "space_group": "F-43m", "property": "piezoelectric response", "method": {"name": "r²SCAN, from the Berry phases and stresses of strained cells, the Born charges and the vibrations at Γ, at 0 K, with those charges from Berry phases, and with the electronic permittivity in HSE06, in its magnetic order and averaged over that order's domains", "program": "dft", "known_error": "In our tests of r²SCAN on three crystals like wurtzite, d₃₃ was 2 to 20% from the measured one, and a soft crystal's coefficients, or those whose electrons' and atoms' parts largely cancel, can be much further off; none of those tests was on a magnet."}, "notes": ["Perturbation theory here doesn't take r²SCAN with spin, so the electronic permittivity, on which k² and g rest in part, is HSE06's. In our tests HSE06's electronic permittivity was 5% below the measured one in MnO, and 7 to 25% below PBEsol+U's in four oxides.", "The coefficients are the independent ones of one structural domain, in Voigt's notation, with x along a and y in the plane of a and b. e is for a held strain, and d for a free crystal. Both change sign in the inverted crystal.", "The remaining notes are on the crystal's structure and ground state.", "r²SCAN can choose the wrong magnetic order, or give one to a crystal that really has none."], "caution": "Some of these results are doubtful; see the notes after them.", "values": {"largest_longitudinal_e_C_per_m2": 0.16, "largest_longitudinal_d_pC_per_N": 3.1, "largest_shear_d_pC_per_N": 5.4, "size_of_hydrostatic_d_pC_per_N": 0.0, "largest_longitudinal_g_mV_m_per_N": 45.7, "largest_thickness_coupling_k2_percent": 0.4, "largest_shear_thickness_coupling_k2_percent": 1.1, "largest_clamped_film_e31f_C_per_m2": 0.15, "largest_harvesting_figure_GPa": 0.33, "e_C_per_m2": {"e14": 0.14}, "d_pC_per_N": {"d14": 5.4}, "elastic_constants_GPa": {"C11": 75.0, "C12": 52.6, "C44": 25.1}}, "structure": {"cell": {"a": 5.541}, "sites": [["Mn", "4a", 0, 0, 0], ["S", "4c", 0.25, 0.25, 0.25]], "relaxed_in": "r²SCAN", "starting_structure": "a measured one from the Crystallography Open Database"}, "ground_state": {"method": "r²SCAN", "program": "dft", "energy_above_hull_meV_per_atom": 0, "magnetic_order": "antiferromagnetic"}, "notes_on_the_results": {"notes": ["The longitudinal e is largest in size along [111], at +0.16 C/m². Of that, −0.81 comes from the electrons with the atoms held, and +0.97 from the atoms' shifts, which follow the vibration at 286 cm⁻¹ (63% S and 37% Mn, by kinetic energy).", "A plate's most nearly longitudinal thickness vibration has a coupling k² of up to 0.4%, with the plate's normal along [111]. Along it, the static permittivity with the cell held is 7.6, and the stiffness against stretching is 94 GPa. A shear thickness vibration's k² is up to 1.1%, with the normal along [110]. Its motion is along (x, y, z) = (0.00, 0.00, 1.00), with an e of 0.13 C/m² in size and a stiffness at zero field of 25.1 GPa. The static permittivity along that normal is 7.6.", "In a film that its substrate holds in the plane, the transverse coefficient e₃₁,f, which is the charge on its faces for a stretch in the plane, is up to 0.15 C/m² in size, with the film's normal along [111]. With that normal, e₃₁,f is −0.15 C/m² for any stretch in the plane. Of the −0.15, +0.78 comes from the electrons with the atoms held, and −0.93 from the atoms' shifts, which follow the vibration at 286 cm⁻¹ (63% S and 37% Mn, by kinetic energy). The harvesting figure e₃₁,f²/ε is up to 0.33 GPa, with the normal along [111], where the film's relative permittivity is 7.6.", "In size, the largest longitudinal d is 3.1 pC/N, along [111]. The largest voltage coefficient g of a plate with electrodes on its faces, which is d over the free crystal's permittivity, both along its normal, is 45.7 mV m/N, along [111]. The largest shear coefficient of any cut is 5.4 pC/N in size, with the field along [001], and the shear in the plane normal to the field. The crystal isn't polar, so an equal pressure on all sides gives no polarisation.", "The electrons' and the atoms' parts largely cancel, so e and the figures that follow from it are rough.", "For comparison, the crystal was relaxed again and calculated wholly in PBEsol, with a U of 3.9 eV on Mn. Its volume there is 3.5% larger. Its gap on the k-mesh is then 2.82 eV. That gives a largest longitudinal e of 0.22 C/m² and d of 4.6 pC/N. That relaxation, and any run in PBEsol with phonons or Berry phases, count in this record's times, but not in its values.", "The remaining notes are on the crystal's structure and ground state.", "In its magnetic order, a distortion strains the crystal by up to 0.5%, which is averaged out in the structure that is given.", "Without a U, the gap in r²SCAN of a compound with moments on an open d shell can be several times too narrow."]}, "run_times": {"this_property": ["r²SCAN finite-difference Γ-point phonons with their ground state (8 atoms, 5×5×5 k-mesh, spin-polarised): 49 s on 16 vCPUs (AMD EPYC).", "r²SCAN single point with Berry-phase polarisation, 7 runs (8 atoms, spin-polarised): from 11 s to 28 s (both of those: 6×6×6 k-mesh) on 4 vCPUs (AMD EPYC), summing to 2.1 min.", "r²SCAN single point with Berry-phase polarisation, 3 runs (8 atoms, 6×6×6 k-mesh, spin-polarised): 15 to 17 s each on 16 vCPUs (AMD EPYC), summing to 47 s.", "HSE06 single point (8 atoms, 32 k-points, spin-polarised): 11 s on 16 vCPUs (AMD EPYC).", "HSE06 DFPT permittivity and Born charges with their ground state (8 atoms, 32 k-points, further k-points of its own for the field's response, spin-polarised): 2.4 min on 16 vCPUs (AMD EPYC).", "PBEsol+U single point, 2 runs (8 atoms, spin-polarised): 13 s (75 k-points) and 20 s (245 k-points) on 4 vCPUs (AMD EPYC).", "PBEsol+U relaxation (8 atoms, 75 k-points, spin-polarised, 5 steps): 18 s on 4 vCPUs (AMD EPYC).", "PBEsol+U single point with band energies, 2 runs (8 atoms, 245 k-points, spin-polarised): 18 s (bands at 3 k-points) and 30 s (bands at 38 k-points) on 4 vCPUs (AMD EPYC).", "PBEsol+U DFPT Γ-point phonons, permittivity and Born charges with their ground state (8 atoms, 75 k-points, further k-points of its own for the field's response, spin-polarised): 30 s on 16 vCPUs (AMD EPYC).", "PBEsol+U single point with Berry-phase polarisation, 5 runs (8 atoms, 5×5×5 k-mesh, spin-polarised): 6 to 11 s each on 4 vCPUs (AMD EPYC), summing to 47 s.", "Together these used 92 vCPU-minutes."]}}